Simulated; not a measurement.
{"what": "Decomposition of ZrCp2Cl2 in the gas", "formula": "ZrC10H10Cl2", "abbreviations": {"Cp": "cyclopentadienyl, C5H5"}, "about": "The first step by which one uncharged molecule falls into two, in the gas, which competes with atomic layer deposition. Routes of several steps, chains of radicals, reactions between molecules and those on surfaces weren't searched, and any of them can be far faster. The molecule is a precursor, a co-reactant or a possible by-product of a cycle that deposits a conductor, and may never have been made. Formulas show which atoms are joined, and no multiple bonds.", "method": {"program": "The DFT code, in Gaussian basis sets, with all electrons and scalar relativity (X2C), but for the values that are marked as in plane waves.", "search": "The learned potential OrbMol-v2 searched each species' shapes, conformers and spins. It also ranked the breaking of every bond outside a ring, and the usual eliminations, in which an atom or group moves through a ring of up to six to another that then leaves. It sought the saddles of up to six with low products. DFT followed the loss of each ligand from a metal, and what the potential found likeliest of the rest. Retro-ene steps, those that break two bonds of a ring, and most within one alkyl group weren't searched.", "structures": "The lowest few forms of each low spin, and the saddles, were relaxed in PBE0-D3(BJ), which also gave the harmonic vibrations. That used x2c-TZVPPall on C and H, and the energies' basis on other atoms.", "energies": "Single points on those structures, each with a search for lower electronic states, in x2c-TZVPPall (quadruple zeta from K on) with added diffuse functions, and with no counterpoise correction. Open shells are unrestricted, and so is a singlet where that lowers it. Each species has the spin that is lowest in ωB97M-V, which is the main method, and a saddle has the molecule's. ωB97M(2) is a double hybrid, which can fail badly for a partly filled d shell.", "plane_waves": "Four functionals that are used on metals' surfaces are shown for comparison, and enter no rate. They are PAW single points on the same structures and spins, with 10 Å or more between periodic images, and cutoffs centred on 510 or 570 eV. RPBE has no dispersion, and optB88-vdW is close kin to rev-vdW-DF2, so their agreement shows little.", "thermal_terms": "An ideal gas of rigid rotors with unscaled harmonic vibrations, in one conformer. The entropy of modes under about 100 cm⁻¹ is damped by Grimme's formula. All the methods share these terms, and the spin–orbit shift.", "charges_and_bond_orders": "Intrinsic charges come from the DFT code's own form of intrinsic atomic orbitals, and bond orders are Wiberg–Mayer indices in similar orbitals.", "rates": "A channel with a saddle has transition-state theory's rate, with no tunnelling. One without is a rough ceiling, as no path was calculated: the equilibrium constant, times the rate at which its products would rejoin at every collision of hard spheres 5 Å across. That ceiling and kT/h cap every channel. A barrier to rejoining, a change of spin or the need to line up can make the real rate lower by powers of ten. Each is then slowed to 100 Pa of N2 by Lindemann and Hinshelwood's formula, with strong collisions and harmonic states. They're forward rates alone, and an error of 10 kJ/mol changes one 8-fold at 300 °C. The shared entropies' error can be tenfold too, and isn't in the spread."}, "check_against_measurements": "On 30 measured transition metals' bond enthalpies (nearly all to F, Cl or methyl, and none of them to Zr or Hf), ωB97M-V is off by a mean of 18 kJ/mol (4.8%), and passes the marks that were set beforehand. Those had too few cases like this molecule's fastest channel to check it. Against 5 measured rates of silanes' and aluminium alkyls' eliminations at high pressure, the rates were off by a mean factor of 18.1 in ωB97M-V, 19.8 in PBE0-D3(BJ) and 86.0 in r²SCAN-D4. As free-energy barriers, in ωB97M-V, 8 differences between them of over 0.2 eV (0.68 on average) were 29% off, and 100% had the right sign. So ωB97M-V missed our pass mark (tenfold, with differences under 50% off and 85% right in sign). No transition metal's rate was checked, nor the slowing at low pressure.", "searched": {"starts_of_the_molecule": 36, "channels_ranked_by_the_learned_potential": 9, "saddles_sought": 0, "saddles_that_it_found": 0}, "channels": [{"reaction": "ZrCp2Cl2 → ZrCpCl2 + Cp", "how": "a ligand leaves the metal", "products_less_the_molecule": {"enthalpy_at_298_K_kJ_per_mol": {"ωB97M-V": 370.3, "PBE0-D3(BJ)": 361.1, "r²SCAN-D4": 349.3, "ωB97M(2)": 384.2}, "agreement": "They agree on its sign, and span 35 kJ/mol, or 9% of ωB97M-V's.", "the_same_in_plane_waves": {"rev-vdW-DF2": 360.0, "r²SCAN+rVV10": 356.5, "optB88-vdW": 356.6, "RPBE": 282.0}, "spin–orbit_shift_within_those_kJ_per_mol (self-consistent two-component PBE0's)": -0.1, "PBE0-D3(BJ)_entropy_at_298_K_and_1_bar_J_per_mol_K": 222}, "ceiling_on_the_forward_rate_at_300_°C": {"log10_per_s_in_100_Pa_of_N2": {"ωB97M-V": -12.6, "PBE0-D3(BJ)": -11.8, "r²SCAN-D4": -10.7, "ωB97M(2)": -13.9}, "in_ωB97M-V": {"at_high_pressure": {"log10_per_s": -12.6, "Arrhenius_energy_kJ_per_mol": 364, "log10_of_the_prefactor_per_s": 20.6}, "log10_of_the_share_of_10_Pa_of_this_reactant_that_this_step_alone_would_split_at_equilibrium": -9.2}}}, {"reaction": "ZrCp2Cl2 → ZrCp2Cl + Cl", "how": "a ligand leaves the metal", "products_less_the_molecule": {"enthalpy_at_298_K_kJ_per_mol": {"ωB97M-V": 425.7, "PBE0-D3(BJ)": 420.7, "r²SCAN-D4": 426.4, "ωB97M(2)": 428.0}, "agreement": "They agree on its sign, and span 7 kJ/mol, or 2% of ωB97M-V's.", "the_same_in_plane_waves": {"rev-vdW-DF2": 428.7, "r²SCAN+rVV10": 428.1, "optB88-vdW": 427.8, "RPBE": 384.9}, "spin–orbit_shift_within_those_kJ_per_mol (self-consistent two-component PBE0's)": -3.7, "PBE0-D3(BJ)_entropy_at_298_K_and_1_bar_J_per_mol_K": 145}, "ceiling_on_the_forward_rate_at_300_°C": {"log10_per_s_in_100_Pa_of_N2": {"ωB97M-V": -21.4, "PBE0-D3(BJ)": -21.0, "r²SCAN-D4": -21.5, "ωB97M(2)": -21.7}, "in_ωB97M-V": {"at_high_pressure": {"log10_per_s": -21.4, "Arrhenius_energy_kJ_per_mol": 423, "log10_of_the_prefactor_per_s": 17.1}, "log10_of_the_share_of_10_Pa_of_this_reactant_that_this_step_alone_would_split_at_equilibrium": -13.6}}}], "these_channels_together": {"conditions": "10 Pa of the vapour in 100 Pa of N2. In ωB97M-V at 300 °C the fastest is ZrCp2Cl2 → ZrCpCl2 + Cp, which has only a ceiling. It's for single molecules, with no oligomer counted.", "fastest_of_them_at_300_°C": "the same in every method", "log10_of_the_ceiling_on_the_forward_rate_per_s": {"100 °C": {"ωB97M-V": -30.5, "PBE0-D3(BJ)": -29.2, "r²SCAN-D4": -27.6, "ωB97M(2)": -32.5}, "200 °C": {"ωB97M-V": -19.7, "PBE0-D3(BJ)": -18.7, "r²SCAN-D4": -17.3, "ωB97M(2)": -21.2}, "300 °C": {"ωB97M-V": -12.6, "PBE0-D3(BJ)": -11.8, "r²SCAN-D4": -10.7, "ωB97M(2)": -13.9}, "400 °C": {"ωB97M-V": -7.7, "PBE0-D3(BJ)": -7.0, "r²SCAN-D4": -6.1, "ωB97M(2)": -8.8}}, "spread_across_methods_in_powers_of_ten": {"100 °C": 4.9, "200 °C": 3.9, "300 °C": 3.2, "400 °C": 2.7}, "°C_at_which_the_ceiling_on_the_forward_rate_reaches_0.01_per_s": {"ωB97M-V": 570, "PBE0-D3(BJ)": 550, "r²SCAN-D4": 525, "ωB97M(2)": 605}, "°C_at_which_ZrCp2Cl2 → ZrCpCl2 + Cp_alone_would_split_1%_of_10_Pa_of_its_reactant_at_equilibrium": {"ωB97M-V": 735, "PBE0-D3(BJ)": 710, "r²SCAN-D4": 675, "ωB97M(2)": 775}}, "species": [{"species": "ZrCp2Cl2", "spin_in_ωB97M-V": "singlet", "in_PBE0-D3(BJ)": {"ligands": [{"ligand": "Cp", "count": 2, "distances_Å": {"Zr–C": [2.494, 2.502, 2.516, 2.531, 2.534]}, "summed_bond_order": 1.29, "intrinsic_charge_e": -0.2}, {"ligand": "Cl", "count": 2, "distances_Å": {"Zr–Cl": [2.417]}, "summed_bond_order": 0.85, "intrinsic_charge_e": -0.42}], "centre's_charge_e": {"intrinsic": 1.25, "Bader": 2.18}, "dipole_moment_D": 4.56, "highest_filled_level_eV": -6.99, "orbital_gap_eV": 5.19, "zero_point_energy_kJ_per_mol": 452.9, "entropy_at_298_K_J_per_mol_K": 470, "atoms_Å": "Zr 0.000 0.000 0.000; C -1.573 -1.418 -1.333; H -1.537 -2.487 -1.197; C -0.808 -0.670 -2.262; H -0.088 -1.066 -2.962; C -1.181 0.684 -2.136; H -0.758 1.508 -2.686; C -2.135 0.781 -1.111; H -2.574 1.691 -0.734; C -2.383 -0.521 -0.618; H -3.052 -0.771 0.190; C 2.144 -0.629 1.189; H 2.715 0.178 1.620; C 2.257 -1.106 -0.137; H 2.940 -0.733 -0.884; C 1.298 -2.116 -0.319; H 1.137 -2.683 -1.223; C 0.576 -2.256 0.892; H -0.230 -2.949 1.078; C 1.121 -1.351 1.826; H 0.771 -1.198 2.833; Cl -1.077 0.876 1.978; Cl 1.302 1.920 -0.678"}}, {"species": "ZrCpCl2", "spin_in_ωB97M-V": "doublet", "spins_relaxed_in_DFT": ["doublet"], "in_PBE0-D3(BJ)": {"ligands": [{"ligand": "Cp", "count": 1, "distances_Å": {"Zr–C": [2.447, 2.456, 2.456, 2.499, 2.499]}, "summed_bond_order": 1.37, "intrinsic_charge_e": -0.26}, {"ligand": "Cl", "count": 2, "distances_Å": {"Zr–Cl": [2.365]}, "summed_bond_order": 0.95, "intrinsic_charge_e": -0.4}], "centre's_charge_e": {"intrinsic": 1.06, "Bader": 1.85}, "atoms_Å": "Zr 0.000 0.000 0.000; C 0.362 -1.808 -1.609; H 0.839 -2.701 -1.235; C -1.029 -1.547 -1.605; H -1.804 -2.221 -1.273; C -1.225 -0.261 -2.162; H -2.174 0.241 -2.276; C 0.032 0.276 -2.483; H 0.214 1.261 -2.886; C 1.023 -0.671 -2.130; H 2.087 -0.558 -2.267; Cl 0.985 -1.224 1.768; Cl -0.832 2.175 0.421"}}, {"species": "Cp", "spin_in_ωB97M-V": "doublet", "in_PBE0-D3(BJ)": {"bond_lengths_Å": {"C–H": [1.08], "C–C": [1.36, 1.37, 1.42, 1.44, 1.47]}, "atoms_Å": "C 0.000 0.000 0.000; H 0.212 0.166 -1.048; C 0.111 0.969 1.029; H 0.420 1.994 0.902; C -0.247 0.355 2.200; H -0.275 0.806 3.182; C -0.596 -1.044 1.906; H -0.916 -1.769 2.640; C -0.442 -1.245 0.572; H -0.614 -2.160 0.027"}}, {"species": "ZrCp2Cl", "spin_in_ωB97M-V": "doublet", "spins_relaxed_in_DFT": ["doublet"], "in_PBE0-D3(BJ)": {"ligands": [{"ligand": "Cp", "count": 2, "distances_Å": {"Zr–C": [2.469, 2.475, 2.491, 2.499, 2.513]}, "summed_bond_order": 1.33, "intrinsic_charge_e": -0.29}, {"ligand": "Cl", "count": 1, "distances_Å": {"Zr–Cl": [2.417]}, "summed_bond_order": 0.84, "intrinsic_charge_e": -0.46}], "centre's_charge_e": {"intrinsic": 1.04, "Bader": 1.8}, "atoms_Å": "Zr 0.000 0.000 0.000; C 1.427 -1.249 -1.591; H 2.400 -0.858 -1.841; C 0.220 -0.951 -2.268; H 0.113 -0.318 -3.135; C -0.808 -1.698 -1.645; H -1.856 -1.671 -1.901; C -0.244 -2.431 -0.587; H -0.785 -3.063 0.101; C 1.139 -2.149 -0.540; H 1.850 -2.570 0.154; C 1.385 2.043 -0.341; H 1.545 2.423 -1.339; C 0.351 2.429 0.540; H -0.450 3.116 0.314; C 0.509 1.717 1.742; H -0.155 1.764 2.591; C 1.644 0.879 1.619; H 2.049 0.238 2.386; C 2.193 1.100 0.334; H 3.082 0.631 -0.059; Cl -2.281 0.092 0.795"}}, {"species": "Cl", "spin_in_ωB97M-V": "doublet"}], "relaxed_again_in_plane_waves": {"method": "From the same search, relaxed in rev-vdW-DF2 with the spin held, and with vibrations by finite differences. Its entropy is harmonic, at 1 bar, with softer modes raised to 50 cm⁻¹.", "species": [{"species": "ZrCp2Cl2", "in_rev-vdW-DF2": {"spin": "singlet", "entropy_at_298_K_J_per_mol_K": 479, "wavenumbers_cm⁻¹_(imaginary_as_negative)": "19 47 103 135 137 144 160 240 247 271 271 297 336 342 348 597 598 602 604 789 790 794 796 805 809 832 833 834 836 887 889 898 899 1005 1008 1013 1014 1056 1057 1060 1060 1126 1127 1251 1253 1360 1361 1366 1367 1429 1430 1436 1437 3132 3134 3140 3142 3150 3151 3157 3157 3169 3169"}}]}, "run_times": ["search over shapes, conformers and spins, with the learned potential OrbMol-v2, 4 runs (10 to 23 atoms): 21 to 167 s each on 4 vCPUs (AMD EPYC, Intel Xeon).", "rev-vdW-DF2 relaxations and vibrations in plane waves, in the DFT code (23 atoms): 2,244 s on 16 vCPUs (Intel Xeon).", "single points in four functionals in plane waves, in the DFT code, 3 runs (22 to 23 atoms): 131 to 673 s each on 16 vCPUs (Intel Xeon).", "PBE0-D3(BJ) relaxations and vibrations, in the DFT code, 2 runs (22 to 23 atoms): 200 to 1,103 s each on 16 vCPUs (AMD EPYC, Intel Xeon).", "single points in four functionals, with PBE0's charges and bond orders, in the DFT code, 2 runs (22 to 23 atoms): 244 to 365 s each on 16 vCPUs (AMD EPYC, Intel Xeon).", "survey of the ways to fall apart, with the learned potential OrbMol-v2 (23 atoms): 81 s on 4 vCPUs (AMD EPYC).", "PBE0 single points without and with spin–orbit coupling, in the DFT code, 2 runs (22 to 23 atoms): 81 to 215 s each on 8 vCPUs (AMD EPYC, Intel Xeon).", "CCSD(T), not tried on CPUs once it had given no value on a GPU, 2 runs: 1 to 4 s each on 4 vCPUs (AMD EPYC, Intel Xeon).", "PBE0-D3(BJ) relaxations and vibrations, in the DFT code (13 atoms): 1,325 s on 8 vCPUs (Intel Xeon).", "single points in four functionals, with PBE0's charges and bond orders, in the DFT code (13 atoms): 210 s on 8 vCPUs (AMD EPYC).", "PBE0 single points without and with spin–orbit coupling, in the DFT code, 3 runs (2 to 13 atoms): 3 to 554 s each on 4 vCPUs (AMD EPYC, Intel Xeon).", "CCSD(T) in a triple-zeta basis, and MP2 in a quadruple-zeta one, in the DFT code, in which at least one calculation stopped for want of memory (13 atoms): 158 s on 16 vCPUs (AMD EPYC).", "CCSD(T) in a triple-zeta basis, and MP2 in a quadruple-zeta one, in the DFT code (13 atoms): 797 s on 32 vCPUs (AMD EPYC).", "single points in four functionals in plane waves, in the DFT code, 3 runs (1 to 13 atoms): 75 to 276 s each on 8 vCPUs (AMD EPYC).", "PBE0-D3(BJ) relaxations and vibrations, in the DFT code, 2 runs (1 to 10 atoms): 5 to 33 s each on 4 vCPUs (AMD EPYC).", "single points in four functionals, with PBE0's charges and bond orders, in the DFT code, 2 runs (1 to 10 atoms): 4 to 36 s each on 4 vCPUs (AMD EPYC).", "CCSD(T) in a triple-zeta basis, and MP2 in a quadruple-zeta one, in the DFT code (10 atoms): 84 s on 8 vCPUs (AMD EPYC).", "CCSD(T) in a triple-zeta basis, and MP2 in a quadruple-zeta one, in the DFT code (1 atoms): 3 s on 4 vCPUs (AMD EPYC)."]}